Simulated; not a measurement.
{"formula": "CmPt2Sn", "space_group": "P6_3/mmc", "property": "Bader charges", "method": {"name": "r²SCAN, with Bader's analysis of the density", "program": "our DFT code", "known_error": "In our tests on over 100 crystals, our DFT code's and VASP's mean charges of an element differed by 0.01 e in the median, and by about 0.3 e at most, in perchlorates, where our DFT code's match a calculation with all the electrons."}, "notes": ["A Bader charge is not an oxidation state: in a salt it's usually smaller, and in an alloy it also counts how the atoms share the space.", "Our own script averages the atoms' charges, and gives any maximum of the density on a bond between two like atoms of a non-metal or metalloid to those atoms.", "Electrons between the atoms, as in an electride, count as an atom's unless the density has a maximum there.", "The values leave out spin–orbit coupling.", "The remaining notes are on the crystal's structure and ground state.", "Nearly all the compounds of Cm from which the hull is built are copies of like elements' compounds, so a missing competing phase is likelier than usual.", "r²SCAN can choose the wrong magnetic order in a metal."], "structure": {"cell": {"a": 4.565, "c": 9.246}, "sites": [["Cm", "2c", "1/3", "2/3", 0.25], ["Pt", "4f", "1/3", "2/3", 0.586], ["Sn", "2a", 0, 0, 0]], "relaxed_in": "r²SCAN", "starting_structure": "a calculated one, made by putting other elements into a structure from the Materials Project or the Crystallography Open Database, with its cell estimated from like compounds, by learned potentials and a fit to DFT's volumes"}, "values": {"mean_charges_e": {"Cm": 1.59, "Pt": -1.11, "Sn": 0.62}, "mean_basin_volumes_Å3": {"Cm": 19.0, "Pt": 22.6, "Sn": 19.2}}, "ground_state": {"method": "r²SCAN", "program": "our DFT code", "energy_above_hull_meV_per_atom": 8, "magnetic_order": "antiferromagnetic"}, "run_times": {"this_property": ["Our DFT code, r²SCAN single point with Bader charges (16 atoms, 432 k-points, spin-polarised): 1.8 min on 16 vCPUs (Intel Xeon)."]}}